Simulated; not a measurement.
{"material": "amorphous Sn₀.₇Ta₀.₃O₂.₁₅ on GaN", "family": "amorphous insulators on GaN and silicon carbide", "design": {"channel": "GaN", "host": "Sn", "guest": "Ta", "share": 0.3, "nitrogen": 0}, "what": "one periodic stack of amorphous Sn₀.₇Ta₀.₃O₂.₁₅ and GaN(0001), with two interfaces", "formula": "Ga120Sn24Ta10H18N120O82", "method": "Quenched from the melt with the learned potential PET-MAD, and partly relaxed in r²SCAN with the channel's inner planes held. The barriers use this stack's line-up, HSE06 edges for the channel, and dielectric-dependent PBE0 edges for the vibrating glass. The channel is two mirrored halves, whose backs are capped with hydrogen and face each other across a gap.", "check_against_measurements": {"summary": "Barriers for holes were compared with 18 photoemission values from three groups, mostly of simple oxides on GaN. A change of insulator within one group's values was 0.63 eV off, against 1.03 eV for predicting no change, but among the metal oxides alone it was hardly better than predicting no change. Barriers for electrons failed the same check (1.6 eV off, no better than no change), and oxynitrides, the interface's own dipole and the other properties are unchecked.", "properties": {"barrier for holes": {"bar": "missed, with an error in a change of 0.63 eV, where 0.5 was allowed and predicting no change gives 1.03", "least_change_taken_as_resolved": "0.65 eV"}}, "failed": {"barrier for electrons": "an error in a change of 1.63 eV, against a bar of 0.50 and 1.60 for predicting no change"}}, "known_limit": "Against 12 measured cases on GaN and SiC, ten of this method's conduction edges were within about 0.8 eV, as often high as low. MgO's was about 3 eV too low, and that of an oxide of Al and Ti 1.5 eV too high. So a change in the barrier for electrons between insulators was no better than predicting none.", "caveats": ["By our own rule, a cell is partly crystallised if its cations' strongest Bragg peak is over half a perfect crystal's. Glassy ones have 0.15 to 0.4 of it, and some lie between.", "The hybrid's gaps of these glasses can miss those of real films by about 2 eV either way. Silica's is 9.9 eV against a measured 8.9 (Afanas'ev and Stesmans, 2000), and MgO's barriers on GaN are 2.3 eV for holes and 0.1 for electrons, against a measured 1.2 and 2.8 (Supardan and colleagues, 2019)."], "quench_ps": 13.8, "partly_crystallised": false, "strongest_bragg_peak_of_the_cations": 0.247, "barriers_ev": {"electrons": -0.582, "holes": 1.557}, "r2scan_gap_at_one_k_point_ev": 1.357, "largest_force_left_ev_angstrom": 0.099, "structure_from_learned_potential": {"lattice_angstrom": [[9.567, 5.524, 0.0], [-9.567, 5.524, 0.0], [0.0, 0.0, 46.865]], "sites_fractional": [["Ga", 0.0015, 0.5028, 0.5919], ["Ga", 0.1701, 0.8378, 0.6009], ["Ga", 0.004, 0.0009, 0.5987], ["Ga", 0.1731, 0.337, 0.602], ["Ga", 0.3358, 0.6683, 0.5981], ["Ga", 0.3374, 0.1663, 0.5991], ["Ga", 0.5036, 0.5012, 0.596], ["Ga", 0.6692, 0.8323, 0.5978], ["Ga", 0.5034, 0.0031, 0.5996], ["Ga", 0.6661, 0.3322, 0.5994], ["Ga", 0.8353, 0.6713, 0.5993], ["Ga", 0.8402, 0.1667, 0.5982], ["N", 0.1684, 0.6704, 0.5851], ["N", 0.3373, 0.0001, 0.5848], ["N", 0.1701, 0.1707, 0.5864], ["N", 0.3329, 0.5001, 0.5849], ["N", 0.5034, 0.8365, 0.5852], ["N", 0.5012, 0.3323, 0.5842], ["N", 0.6685, 0.6675, 0.5837], ["N", 0.8364, 0.9981, 0.5845], ["N", 0.6731, 0.1672, 0.5855], ["N", 0.8333, 0.5014, 0.5855], ["N", 0.0042, 0.8353, 0.5849], ["N", 0.0079, 0.3384, 0.5852], ["Ga", 0.1686, 0.6695, 0.5429], ["Ga", 0.3338, 0.9998, 0.5437], ["Ga", 0.1674, 0.1675, 0.5442], ["Ga", 0.3323, 0.4993, 0.5435], ["Ga", 0.5009, 0.8345, 0.5436], ["Ga", 0.4996, 0.3324, 0.5431], ["Ga", 0.6671, 0.6672, 0.5428], ["Ga", 0.8338, 0.9992, 0.5432], ["Ga", 0.6672, 0.1662, 0.5438], ["Ga", 0.8313, 0.5002, 0.543], ["Ga", 0.001, 0.8338, 0.5437], ["Ga", 0.0017, 0.3326, 0.5429], ["N", 0.0, 0.5, 0.5296], ["N", 0.1667, 0.8333, 0.5296], ["N", 0.0, 0.0, 0.5296], ["N", 0.1667, 0.3333, 0.5296], ["N", 0.3333, 0.6667, 0.5296], ["N", 0.3333, 0.1667, 0.5296], ["N", 0.5, 0.5, 0.5296], ["N", 0.6667, 0.8333, 0.5296], ["N", 0.5, 0.0, 0.5296], ["N", 0.6667, 0.3333, 0.5296], ["N", 0.8333, 0.6667, 0.5296], ["N", 0.8333, 0.1667, 0.5296], ["Ga", 0.0, 0.5, 0.4879], ["Ga", 0.1667, 0.8333, 0.4879], ["Ga", 0.0, 0.0, 0.4879], ["Ga", 0.1667, 0.3333, 0.4879], ["Ga", 0.3333, 0.6667, 0.4879], ["Ga", 0.3333, 0.1667, 0.4879], ["Ga", 0.5, 0.5, 0.4879], ["Ga", 0.6667, 0.8333, 0.4879], ["Ga", 0.5, 0.0, 0.4879], ["Ga", 0.6667, 0.3333, 0.4879], ["Ga", 0.8333, 0.6667, 0.4879], ["Ga", 0.8333, 0.1667, 0.4879], ["N", 0.1667, 0.6667, 0.4742], ["N", 0.3333, 1.0, 0.4742], ["N", 0.1667, 0.1667, 0.4742], ["N", 0.3333, 0.5, 0.4742], ["N", 0.5, 0.8333, 0.4742], ["N", 0.5, 0.3333, 0.4742], ["N", 0.6667, 0.6667, 0.4742], ["N", 0.8333, 1.0, 0.4742], ["N", 0.6667, 0.1667, 0.4742], ["N", 0.8333, 0.5, 0.4742], ["N", 0.0, 0.8333, 0.4742], ["N", 1.0, 0.3333, 0.4742], ["Ga", 0.1667, 0.6667, 0.4324], ["Ga", 0.3333, 1.0, 0.4324], ["Ga", 0.1667, 0.1667, 0.4324], ["Ga", 0.3333, 0.5, 0.4324], ["Ga", 0.5, 0.8333, 0.4324], ["Ga", 0.5, 0.3333, 0.4324], ["Ga", 0.6667, 0.6667, 0.4324], ["Ga", 0.8333, 1.0, 0.4324], ["Ga", 0.6667, 0.1667, 0.4324], ["Ga", 0.8333, 0.5, 0.4324], ["Ga", 0.0, 0.8333, 0.4324], ["Ga", 1.0, 0.3333, 0.4324], ["N", 0.0, 0.5, 0.4188], ["N", 0.1667, 0.8333, 0.4188], ["N", 0.0, 0.0, 0.4188], ["N", 0.1667, 0.3333, 0.4188], ["N", 0.3333, 0.6667, 0.4188], ["N", 0.3333, 0.1667, 0.4188], ["N", 0.5, 0.5, 0.4188], ["N", 0.6667, 0.8333, 0.4188], ["N", 0.5, 0.0, 0.4188], ["N", 0.6667, 0.3333, 0.4188], ["N", 0.8333, 0.6667, 0.4188], ["N", 0.8333, 0.1667, 0.4188], ["Ga", 0.0, 0.5, 0.377], ["Ga", 0.1667, 0.8333, 0.377], ["Ga", 0.0, 0.0, 0.377], ["Ga", 0.1667, 0.3333, 0.377], ["Ga", 0.3333, 0.6667, 0.377], ["Ga", 0.3333, 0.1667, 0.377], ["Ga", 0.5, 0.5, 0.377], ["Ga", 0.6667, 0.8333, 0.377], ["Ga", 0.5, 0.0, 0.377], ["Ga", 0.6667, 0.3333, 0.377], ["Ga", 0.8333, 0.6667, 0.377], ["Ga", 0.8333, 0.1667, 0.377], ["N", 0.1667, 0.6667, 0.3634], ["N", 0.3333, 1.0, 0.3634], ["N", 0.1667, 0.1667, 0.3634], ["N", 0.3333, 0.5, 0.3634], ["N", 0.5, 0.8333, 0.3634], ["N", 0.5, 0.3333, 0.3634], ["N", 0.6667, 0.6667, 0.3634], ["N", 0.8333, 1.0, 0.3634], ["N", 0.6667, 0.1667, 0.3634], ["N", 0.8333, 0.5, 0.3634], ["N", 0.0, 0.8333, 0.3634], ["N", 1.0, 0.3333, 0.3634], ["H", 0.3333, 1.0, 0.3416], ["H", 0.1667, 0.1667, 0.3416], ["H", 0.3333, 0.5, 0.3416], ["H", 0.5, 0.8333, 0.3416], ["H", 0.6667, 0.6667, 0.3416], ["H", 0.6667, 0.1667, 0.3416], ["H", 0.8333, 0.5, 0.3416], ["H", 0.0, 0.8333, 0.3416], ["H", 1.0, 0.3333, 0.3416], ["Ga", 0.0013, 0.4984, 0.9995], ["Ga", 0.1666, 0.8345, 0.9995], ["Ga", 0.9999, 0.9976, 0.0007], ["Ga", 0.1656, 0.3295, 0.999], ["Ga", 0.3321, 0.6637, 0.9987], ["Ga", 0.3367, 0.1669, 0.0014], ["Ga", 0.5002, 0.4958, 0.0009], ["Ga", 0.6643, 0.8301, 0.0006], ["Ga", 0.4961, 0.9971, 0.9998], ["Ga", 0.6679, 0.3305, 0.9989], ["Ga", 0.8349, 0.6691, 0.9985], ["Ga", 0.8311, 0.1619, 0.9987], ["N", 0.1682, 0.6671, 0.013], ["N", 0.3327, 0.9998, 0.0146], ["N", 0.1669, 0.1658, 0.0138], ["N", 0.3318, 0.4973, 0.0135], ["N", 0.4969, 0.8291, 0.0133], ["N", 0.5028, 0.3324, 0.0143], ["N", 0.665, 0.6636, 0.014], ["N", 0.832, 0.996, 0.0137], ["N", 0.6659, 0.1632, 0.014], ["N", 0.8352, 0.5006, 0.0124], ["N", 0.0009, 0.8329, 0.0146], ["N", 0.9987, 0.3292, 0.0132], ["Ga", 0.1672, 0.6671, 0.0546], ["Ga", 0.3333, 0.9997, 0.0554], ["Ga", 0.1666, 0.1668, 0.0551], ["Ga", 0.333, 0.4998, 0.0549], ["Ga", 0.4993, 0.8327, 0.0549], ["Ga", 0.5009, 0.3333, 0.0554], ["Ga", 0.667, 0.6663, 0.0551], ["Ga", 0.8332, 0.9998, 0.055], ["Ga", 0.6667, 0.1663, 0.0549], ["Ga", 0.8336, 0.5003, 0.0543], ["Ga", 0.0002, 0.8331, 0.0552], ["Ga", 0.9996, 0.3324, 0.0546], ["N", 0.0, 0.5, 0.0691], ["N", 0.1667, 0.8333, 0.0691], ["N", 0.0, 0.0, 0.0691], ["N", 0.1667, 0.3333, 0.0691], ["N", 0.3333, 0.6667, 0.0691], ["N", 0.3333, 0.1667, 0.0691], ["N", 0.5, 0.5, 0.0691], ["N", 0.6667, 0.8333, 0.0691], ["N", 0.5, 0.0, 0.0691], ["N", 0.6667, 0.3333, 0.0691], ["N", 0.8333, 0.6667, 0.0691], ["N", 0.8333, 0.1667, 0.0691], ["Ga", 0.0, 0.5, 0.1108], ["Ga", 0.1667, 0.8333, 0.1108], ["Ga", 0.0, 0.0, 0.1108], ["Ga", 0.1667, 0.3333, 0.1108], ["Ga", 0.3333, 0.6667, 0.1108], ["Ga", 0.3333, 0.1667, 0.1108], ["Ga", 0.5, 0.5, 0.1108], ["Ga", 0.6667, 0.8333, 0.1108], ["Ga", 0.5, 0.0, 0.1108], ["Ga", 0.6667, 0.3333, 0.1108], ["Ga", 0.8333, 0.6667, 0.1108], ["Ga", 0.8333, 0.1667, 0.1108], ["N", 0.1667, 0.6667, 0.1245], ["N", 0.3333, 1.0, 0.1245], ["N", 0.1667, 0.1667, 0.1245], ["N", 0.3333, 0.5, 0.1245], ["N", 0.5, 0.8333, 0.1245], ["N", 0.5, 0.3333, 0.1245], ["N", 0.6667, 0.6667, 0.1245], ["N", 0.8333, 1.0, 0.1245], ["N", 0.6667, 0.1667, 0.1245], ["N", 0.8333, 0.5, 0.1245], ["N", 0.0, 0.8333, 0.1245], ["N", 1.0, 0.3333, 0.1245], ["Ga", 0.1667, 0.6667, 0.1663], ["Ga", 0.3333, 1.0, 0.1663], ["Ga", 0.1667, 0.1667, 0.1663], ["Ga", 0.3333, 0.5, 0.1663], ["Ga", 0.5, 0.8333, 0.1663], ["Ga", 0.5, 0.3333, 0.1663], ["Ga", 0.6667, 0.6667, 0.1663], ["Ga", 0.8333, 1.0, 0.1663], ["Ga", 0.6667, 0.1667, 0.1663], ["Ga", 0.8333, 0.5, 0.1663], ["Ga", 0.0, 0.8333, 0.1663], ["Ga", 1.0, 0.3333, 0.1663], ["N", 0.0, 0.5, 0.1799], ["N", 0.1667, 0.8333, 0.1799], ["N", 0.0, 0.0, 0.1799], ["N", 0.1667, 0.3333, 0.1799], ["N", 0.3333, 0.6667, 0.1799], ["N", 0.3333, 0.1667, 0.1799], ["N", 0.5, 0.5, 0.1799], ["N", 0.6667, 0.8333, 0.1799], ["N", 0.5, 0.0, 0.1799], ["N", 0.6667, 0.3333, 0.1799], ["N", 0.8333, 0.6667, 0.1799], ["N", 0.8333, 0.1667, 0.1799], ["Ga", 0.0, 0.5, 0.2217], ["Ga", 0.1667, 0.8333, 0.2217], ["Ga", 0.0, 0.0, 0.2217], ["Ga", 0.1667, 0.3333, 0.2217], ["Ga", 0.3333, 0.6667, 0.2217], ["Ga", 0.3333, 0.1667, 0.2217], ["Ga", 0.5, 0.5, 0.2217], ["Ga", 0.6667, 0.8333, 0.2217], ["Ga", 0.5, 0.0, 0.2217], ["Ga", 0.6667, 0.3333, 0.2217], ["Ga", 0.8333, 0.6667, 0.2217], ["Ga", 0.8333, 0.1667, 0.2217], ["N", 0.1667, 0.6667, 0.2353], ["N", 0.3333, 1.0, 0.2353], ["N", 0.1667, 0.1667, 0.2353], ["N", 0.3333, 0.5, 0.2353], ["N", 0.5, 0.8333, 0.2353], ["N", 0.5, 0.3333, 0.2353], ["N", 0.6667, 0.6667, 0.2353], ["N", 0.8333, 1.0, 0.2353], ["N", 0.6667, 0.1667, 0.2353], ["N", 0.8333, 0.5, 0.2353], ["N", 0.0, 0.8333, 0.2353], ["N", 1.0, 0.3333, 0.2353], ["H", 0.3333, 1.0, 0.2571], ["H", 0.1667, 0.1667, 0.2571], ["H", 0.3333, 0.5, 0.2571], ["H", 0.5, 0.8333, 0.2571], ["H", 0.6667, 0.6667, 0.2571], ["H", 0.6667, 0.1667, 0.2571], ["H", 0.8333, 0.5, 0.2571], ["H", 0.0, 0.8333, 0.2571], ["H", 1.0, 0.3333, 0.2571], ["O", 0.3401, 0.142, 0.6379], ["O", 0.4517, 0.3376, 0.6814], ["O", 0.6636, 0.3157, 0.9605], ["Sn", 0.5855, 0.7545, 0.715], ["O", 0.329, 0.643, 0.8326], ["O", 0.0032, 0.001, 0.9609], ["O", 0.0693, 0.4815, 0.7303], ["O", 0.2275, 0.1676, 0.914], ["Sn", 0.17, 0.9975, 0.9395], ["O", 0.23, 0.3619, 0.7662], ["Ta", 0.3751, 0.3212, 0.9312], ["O", 0.6452, 0.1637, 0.8544], ["Sn", 0.6561, 0.1495, 0.9438], ["O", 0.2004, 0.6483, 0.9071], ["Sn", 0.8326, 0.8263, 0.6611], ["O", 0.8437, 0.6983, 0.961], ["Sn", 0.652, 0.3208, 0.8816], ["O", 0.9949, 0.2979, 0.7969], ["O", 0.6761, 0.6677, 0.9151], ["Ta", 0.8599, 0.6298, 0.8313], ["O", 0.6685, 0.8339, 0.6379], ["O", 0.0438, 0.7446, 0.7421], ["O", 0.9096, 0.1344, 0.8622], ["O", 0.2714, 0.3898, 0.7077], ["O", 0.9947, 0.8351, 0.6861], ["O", 0.1784, 0.8523, 0.9612], ["Sn", 0.6797, 0.7156, 0.7791], ["O", 0.8158, 0.1959, 0.7368], ["O", 0.6267, 0.2249, 0.7874], ["O", 0.5257, 0.3352, 0.9104], ["O", 0.0613, 0.7038, 0.8591], ["O", 0.7245, 0.7048, 0.6961], ["Ta", 0.0788, 0.8709, 0.8764], ["Sn", 0.0275, 0.5907, 0.7647], ["Sn", 0.4949, 0.8224, 0.6569], ["O", 0.4102, 0.2383, 0.8014], ["O", 0.5582, 0.8949, 0.695], ["O", 0.4814, 0.7468, 0.9041], ["Sn", 0.685, 0.757, 0.8775], ["O", 0.434, 0.9531, 0.8117], ["O", 0.9732, 0.2993, 0.6857], ["O", 0.0142, 0.9969, 0.6388], ["O", 0.0439, 0.4324, 0.8446], ["O", 0.6772, 0.2227, 0.6898], ["Sn", 0.8034, 0.224, 0.7773], ["Sn", 0.3349, 0.2143, 0.7157], ["O", 0.2157, 0.1124, 0.7482], ["Sn", 0.9311, 0.1224, 0.8221], ["O", 0.8555, 0.5026, 0.7044], ["Ta", 0.8454, 0.3279, 0.7078], ["O", 0.1563, 0.0074, 0.8519], ["O", 0.3826, 0.8556, 0.8641], ["Sn", 0.8804, 0.6865, 0.7166], ["Sn", 0.8333, 0.8437, 0.9387], ["O", 0.6561, 0.8134, 0.9607], ["O", 0.9983, 0.8888, 0.9123], ["Sn", 0.2242, 0.1977, 0.7855], ["O", 0.8169, 0.746, 0.8092], ["Sn", 0.0362, 0.5248, 0.879], ["Ta", 0.3713, 0.8388, 0.9018], ["O", 0.3308, 0.1755, 0.9619], ["Ta", 0.2399, 0.4822, 0.7384], ["O", 0.1748, 0.8383, 0.6394], ["Sn", 0.6364, 0.4066, 0.7697], ["Sn", 0.7287, 0.07, 0.8822], ["O", 0.242, 0.9198, 0.9035], ["O", 0.3539, 0.0645, 0.6908], ["O", 0.9843, 0.6268, 0.8052], ["O", 0.7572, 0.25, 0.9055], ["O", 0.4876, 0.993, 0.9613], ["O", 0.6588, 0.3203, 0.6373], ["O", 0.1979, 0.3414, 0.6432], ["O", 0.4884, 0.4803, 0.9613], ["O", 0.4876, 0.4935, 0.6347], ["Sn", 0.5052, 0.6473, 0.9377], ["O", 0.5155, 0.3121, 0.7373], ["O", 0.5528, 0.013, 0.9077], ["O", 0.271, 0.3562, 0.8211], ["O", 0.1584, 0.1408, 0.6841], ["O", 0.7163, 0.8408, 0.7469], ["O", 0.1797, 0.3387, 0.9593], ["O", 0.752, 0.0594, 0.802], ["O", 0.046, 0.4974, 0.9617], ["O", 0.414, 0.6436, 0.7391], ["O", 0.3425, 0.468, 0.9172], ["O", 0.337, 0.6424, 0.9583], ["O", 0.775, 0.9339, 0.9037], ["O", 0.0389, 0.3883, 0.9067], ["Sn", 0.1768, 0.4721, 0.814], ["Ta", 0.0043, 0.167, 0.6661], ["O", 0.8715, 0.771, 0.8632], ["O", 0.8144, 0.1401, 0.9603], ["O", 0.5828, 0.5904, 0.8525], ["O", 0.9145, 0.1762, 0.6333], ["O", 0.8233, 0.6785, 0.6371], ["Sn", 0.5176, 0.1819, 0.6625], ["Sn", 0.1759, 0.9826, 0.664], ["Sn", 0.4817, 0.4295, 0.8273], ["O", 0.8299, 0.4895, 0.8689], ["O", 0.7, 0.466, 0.8163], ["O", 0.6362, 0.8865, 0.8544], ["O", 0.4578, 0.6274, 0.6809], ["O", 0.3372, 0.6733, 0.6367], ["O", 0.8615, 0.0036, 0.681], ["Sn", 0.5107, 0.1491, 0.8229], ["O", 0.4984, 0.2839, 0.8523], ["O", 0.5115, 0.0028, 0.64], ["O", 0.835, 0.4177, 0.7625], ["O", 0.5318, 0.5095, 0.7865], ["Ta", 0.1629, 0.4759, 0.9371], ["Ta", 0.3751, 0.4427, 0.6657], ["Ta", 0.477, 0.8216, 0.8278], ["O", 0.0442, 0.0618, 0.8017], ["O", 0.1924, 0.5776, 0.778], ["O", 0.5582, 0.773, 0.7994], ["O", 0.7466, 0.6063, 0.7523]]}, "structure_after_r2scan": {"lattice_angstrom": [[9.567, 5.524, 0.0], [-9.567, 5.524, 0.0], [0.0, 0.0, 46.865]], "sites_fractional": [["Ga", 0.0007, 0.5036, 0.5923], ["Ga", 0.1691, 0.8392, 0.601], ["Ga", 0.0028, 0.002, 0.5985], ["Ga", 0.1717, 0.3384, 0.6015], ["Ga", 0.3347, 0.6692, 0.5982], ["Ga", 0.3357, 0.1675, 0.5989], ["Ga", 0.5023, 0.502, 0.596], ["Ga", 0.6677, 0.8337, 0.5978], ["Ga", 0.5019, 0.0056, 0.5997], ["Ga", 0.6647, 0.3332, 0.5998], ["Ga", 0.8343, 0.6729, 0.5995], ["Ga", 0.8383, 0.1675, 0.5979], ["N", 0.1677, 0.6717, 0.5854], ["N", 0.3361, 0.0017, 0.5849], ["N", 0.1689, 0.1718, 0.5862], ["N", 0.332, 0.5014, 0.5848], ["N", 0.5021, 0.8382, 0.5854], ["N", 0.5001, 0.3334, 0.5844], ["N", 0.6673, 0.6688, 0.5839], ["N", 0.8355, 0.9995, 0.5846], ["N", 0.6716, 0.1689, 0.5856], ["N", 0.8321, 0.5024, 0.5859], ["N", 0.0033, 0.8364, 0.5849], ["N", 0.0065, 0.3388, 0.5852], ["Ga", 0.1685, 0.6696, 0.543], ["Ga", 0.3337, 0.0001, 0.5436], ["Ga", 0.1673, 0.1677, 0.544], ["Ga", 0.3323, 0.4995, 0.5434], ["Ga", 0.5008, 0.8348, 0.5436], ["Ga", 0.4995, 0.3326, 0.5432], ["Ga", 0.667, 0.6674, 0.5428], ["Ga", 0.8337, 0.9993, 0.5432], ["Ga", 0.6668, 0.1664, 0.5438], ["Ga", 0.8311, 0.5003, 0.5432], ["Ga", 0.0009, 0.8339, 0.5437], ["Ga", 0.0016, 0.3328, 0.5429], ["N", 0.0, 0.5, 0.5296], ["N", 0.1667, 0.8333, 0.5296], ["N", 0.0, 0.0, 0.5296], ["N", 0.1667, 0.3333, 0.5296], ["N", 0.3333, 0.6667, 0.5296], ["N", 0.3333, 0.1667, 0.5296], ["N", 0.5, 0.5, 0.5296], ["N", 0.6667, 0.8333, 0.5296], ["N", 0.5, 0.0, 0.5296], ["N", 0.6667, 0.3333, 0.5296], ["N", 0.8333, 0.6667, 0.5296], ["N", 0.8333, 0.1667, 0.5296], ["Ga", 0.0, 0.5, 0.4879], ["Ga", 0.1667, 0.8333, 0.4879], ["Ga", 0.0, 0.0, 0.4879], ["Ga", 0.1667, 0.3333, 0.4879], ["Ga", 0.3333, 0.6667, 0.4879], ["Ga", 0.3333, 0.1667, 0.4879], ["Ga", 0.5, 0.5, 0.4879], ["Ga", 0.6667, 0.8333, 0.4879], ["Ga", 0.5, 0.0, 0.4879], ["Ga", 0.6667, 0.3333, 0.4879], ["Ga", 0.8333, 0.6667, 0.4879], ["Ga", 0.8333, 0.1667, 0.4879], ["N", 0.1667, 0.6667, 0.4742], ["N", 0.3333, 1.0, 0.4742], ["N", 0.1667, 0.1667, 0.4742], ["N", 0.3333, 0.5, 0.4742], ["N", 0.5, 0.8333, 0.4742], ["N", 0.5, 0.3333, 0.4742], ["N", 0.6667, 0.6667, 0.4742], ["N", 0.8333, 1.0, 0.4742], ["N", 0.6667, 0.1667, 0.4742], ["N", 0.8333, 0.5, 0.4742], ["N", 0.0, 0.8333, 0.4742], ["N", 1.0, 0.3333, 0.4742], ["Ga", 0.1667, 0.6667, 0.4324], ["Ga", 0.3333, 1.0, 0.4324], ["Ga", 0.1667, 0.1667, 0.4324], ["Ga", 0.3333, 0.5, 0.4324], ["Ga", 0.5, 0.8333, 0.4324], ["Ga", 0.5, 0.3333, 0.4324], ["Ga", 0.6667, 0.6667, 0.4324], ["Ga", 0.8333, 1.0, 0.4324], ["Ga", 0.6667, 0.1667, 0.4324], ["Ga", 0.8333, 0.5, 0.4324], ["Ga", 0.0, 0.8333, 0.4324], ["Ga", 1.0, 0.3333, 0.4324], ["N", 0.0, 0.5, 0.4188], ["N", 0.1667, 0.8333, 0.4188], ["N", 0.0, 0.0, 0.4188], ["N", 0.1667, 0.3333, 0.4188], ["N", 0.3333, 0.6667, 0.4188], ["N", 0.3333, 0.1667, 0.4188], ["N", 0.5, 0.5, 0.4188], ["N", 0.6667, 0.8333, 0.4188], ["N", 0.5, 0.0, 0.4188], ["N", 0.6667, 0.3333, 0.4188], ["N", 0.8333, 0.6667, 0.4188], ["N", 0.8333, 0.1667, 0.4188], ["Ga", 0.0, 0.5, 0.377], ["Ga", 0.1667, 0.8333, 0.377], ["Ga", 0.0, 0.0, 0.377], ["Ga", 0.1667, 0.3333, 0.377], ["Ga", 0.3333, 0.6667, 0.377], ["Ga", 0.3333, 0.1667, 0.377], ["Ga", 0.5, 0.5, 0.377], ["Ga", 0.6667, 0.8333, 0.377], ["Ga", 0.5, 0.0, 0.377], ["Ga", 0.6667, 0.3333, 0.377], ["Ga", 0.8333, 0.6667, 0.377], ["Ga", 0.8333, 0.1667, 0.377], ["N", 0.1667, 0.6667, 0.3634], ["N", 0.3333, 1.0, 0.3634], ["N", 0.1667, 0.1667, 0.3634], ["N", 0.3333, 0.5, 0.3634], ["N", 0.5, 0.8333, 0.3634], ["N", 0.5, 0.3333, 0.3634], ["N", 0.6667, 0.6667, 0.3634], ["N", 0.8333, 1.0, 0.3634], ["N", 0.6667, 0.1667, 0.3634], ["N", 0.8333, 0.5, 0.3634], ["N", 0.0, 0.8333, 0.3634], ["N", 1.0, 0.3333, 0.3634], ["H", 0.3333, 1.0, 0.3416], ["H", 0.1667, 0.1667, 0.3416], ["H", 0.3333, 0.5, 0.3416], ["H", 0.5, 0.8333, 0.3416], ["H", 0.6667, 0.6667, 0.3416], ["H", 0.6667, 0.1667, 0.3416], ["H", 0.8333, 0.5, 0.3416], ["H", 0.0, 0.8333, 0.3416], ["H", 1.0, 0.3333, 0.3416], ["Ga", 0.0002, 0.498, 0.0001], ["Ga", 0.1654, 0.8339, 0.9998], ["Ga", 0.9979, 0.9966, 0.0008], ["Ga", 0.1638, 0.3288, 0.9997], ["Ga", 0.3305, 0.663, 0.9985], ["Ga", 0.3344, 0.1657, 0.0017], ["Ga", 0.4985, 0.4948, 0.001], ["Ga", 0.6623, 0.8286, 0.0004], ["Ga", 0.4947, 0.9969, 0.0008], ["Ga", 0.6662, 0.331, 0.9996], ["Ga", 0.8338, 0.6678, 0.9988], ["Ga", 0.8295, 0.1614, 0.9991], ["N", 0.1676, 0.6666, 0.0129], ["N", 0.3308, 0.999, 0.0148], ["N", 0.1647, 0.1647, 0.0137], ["N", 0.3306, 0.4972, 0.0132], ["N", 0.4956, 0.828, 0.0131], ["N", 0.5004, 0.3316, 0.0143], ["N", 0.6637, 0.6627, 0.0137], ["N", 0.83, 0.9949, 0.0133], ["N", 0.665, 0.1635, 0.0142], ["N", 0.8343, 0.5001, 0.0126], ["N", 0.9994, 0.8322, 0.0144], ["N", 0.9974, 0.3288, 0.0132], ["Ga", 0.1673, 0.6672, 0.0548], ["Ga", 0.333, 0.9997, 0.0557], ["Ga", 0.1662, 0.1666, 0.0554], ["Ga", 0.3329, 0.4999, 0.055], ["Ga", 0.4992, 0.8324, 0.055], ["Ga", 0.5006, 0.3332, 0.0556], ["Ga", 0.6668, 0.6662, 0.0552], ["Ga", 0.8329, 0.9996, 0.0551], ["Ga", 0.6667, 0.1665, 0.0552], ["Ga", 0.8335, 0.5003, 0.0546], ["Ga", 1.0, 0.833, 0.0554], ["Ga", 0.9994, 0.3324, 0.0549], ["N", 0.0, 0.5, 0.0691], ["N", 0.1667, 0.8333, 0.0691], ["N", 0.0, 0.0, 0.0691], ["N", 0.1667, 0.3333, 0.0691], ["N", 0.3333, 0.6667, 0.0691], ["N", 0.3333, 0.1667, 0.0691], ["N", 0.5, 0.5, 0.0691], ["N", 0.6667, 0.8333, 0.0691], ["N", 0.5, 0.0, 0.0691], ["N", 0.6667, 0.3333, 0.0691], ["N", 0.8333, 0.6667, 0.0691], ["N", 0.8333, 0.1667, 0.0691], ["Ga", 0.0, 0.5, 0.1108], ["Ga", 0.1667, 0.8333, 0.1108], ["Ga", 0.0, 0.0, 0.1108], ["Ga", 0.1667, 0.3333, 0.1108], ["Ga", 0.3333, 0.6667, 0.1108], ["Ga", 0.3333, 0.1667, 0.1108], ["Ga", 0.5, 0.5, 0.1108], ["Ga", 0.6667, 0.8333, 0.1108], ["Ga", 0.5, 0.0, 0.1108], ["Ga", 0.6667, 0.3333, 0.1108], ["Ga", 0.8333, 0.6667, 0.1108], ["Ga", 0.8333, 0.1667, 0.1108], ["N", 0.1667, 0.6667, 0.1245], ["N", 0.3333, 1.0, 0.1245], ["N", 0.1667, 0.1667, 0.1245], ["N", 0.3333, 0.5, 0.1245], ["N", 0.5, 0.8333, 0.1245], ["N", 0.5, 0.3333, 0.1245], ["N", 0.6667, 0.6667, 0.1245], ["N", 0.8333, 1.0, 0.1245], ["N", 0.6667, 0.1667, 0.1245], ["N", 0.8333, 0.5, 0.1245], ["N", 0.0, 0.8333, 0.1245], ["N", 1.0, 0.3333, 0.1245], ["Ga", 0.1667, 0.6667, 0.1663], ["Ga", 0.3333, 1.0, 0.1663], ["Ga", 0.1667, 0.1667, 0.1663], ["Ga", 0.3333, 0.5, 0.1663], ["Ga", 0.5, 0.8333, 0.1663], ["Ga", 0.5, 0.3333, 0.1663], ["Ga", 0.6667, 0.6667, 0.1663], ["Ga", 0.8333, 1.0, 0.1663], ["Ga", 0.6667, 0.1667, 0.1663], ["Ga", 0.8333, 0.5, 0.1663], ["Ga", 0.0, 0.8333, 0.1663], ["Ga", 1.0, 0.3333, 0.1663], ["N", 0.0, 0.5, 0.1799], ["N", 0.1667, 0.8333, 0.1799], ["N", 0.0, 0.0, 0.1799], ["N", 0.1667, 0.3333, 0.1799], ["N", 0.3333, 0.6667, 0.1799], ["N", 0.3333, 0.1667, 0.1799], ["N", 0.5, 0.5, 0.1799], ["N", 0.6667, 0.8333, 0.1799], ["N", 0.5, 0.0, 0.1799], ["N", 0.6667, 0.3333, 0.1799], ["N", 0.8333, 0.6667, 0.1799], ["N", 0.8333, 0.1667, 0.1799], ["Ga", 0.0, 0.5, 0.2217], ["Ga", 0.1667, 0.8333, 0.2217], ["Ga", 0.0, 0.0, 0.2217], ["Ga", 0.1667, 0.3333, 0.2217], ["Ga", 0.3333, 0.6667, 0.2217], ["Ga", 0.3333, 0.1667, 0.2217], ["Ga", 0.5, 0.5, 0.2217], ["Ga", 0.6667, 0.8333, 0.2217], ["Ga", 0.5, 0.0, 0.2217], ["Ga", 0.6667, 0.3333, 0.2217], ["Ga", 0.8333, 0.6667, 0.2217], ["Ga", 0.8333, 0.1667, 0.2217], ["N", 0.1667, 0.6667, 0.2353], ["N", 0.3333, 1.0, 0.2353], ["N", 0.1667, 0.1667, 0.2353], ["N", 0.3333, 0.5, 0.2353], ["N", 0.5, 0.8333, 0.2353], ["N", 0.5, 0.3333, 0.2353], ["N", 0.6667, 0.6667, 0.2353], ["N", 0.8333, 1.0, 0.2353], ["N", 0.6667, 0.1667, 0.2353], ["N", 0.8333, 0.5, 0.2353], ["N", 0.0, 0.8333, 0.2353], ["N", 1.0, 0.3333, 0.2353], ["H", 0.3333, 1.0, 0.2571], ["H", 0.1667, 0.1667, 0.2571], ["H", 0.3333, 0.5, 0.2571], ["H", 0.5, 0.8333, 0.2571], ["H", 0.6667, 0.6667, 0.2571], ["H", 0.6667, 0.1667, 0.2571], ["H", 0.8333, 0.5, 0.2571], ["H", 0.0, 0.8333, 0.2571], ["H", 1.0, 0.3333, 0.2571], ["O", 0.3347, 0.1467, 0.638], ["O", 0.4406, 0.3423, 0.681], ["O", 0.6563, 0.3164, 0.961], ["Sn", 0.585, 0.7658, 0.7146], ["O", 0.3474, 0.6495, 0.8287], ["O", 0.9973, 0.9936, 0.9606], ["O", 0.0614, 0.4877, 0.7306], ["O", 0.2231, 0.1574, 0.9138], ["Sn", 0.1632, 0.9902, 0.9396], ["O", 0.2283, 0.389, 0.7687], ["Ta", 0.3675, 0.3141, 0.9313], ["O", 0.6236, 0.1516, 0.8551], ["Sn", 0.6505, 0.1504, 0.9452], ["O", 0.1989, 0.633, 0.9048], ["Sn", 0.8313, 0.8341, 0.6608], ["O", 0.839, 0.6899, 0.9608], ["Sn", 0.6378, 0.3106, 0.8812], ["O", 0.9845, 0.34, 0.7937], ["O", 0.6711, 0.6579, 0.9147], ["Ta", 0.8384, 0.6191, 0.8314], ["O", 0.666, 0.8394, 0.6379], ["O", 0.0276, 0.7447, 0.7439], ["O", 0.8999, 0.149, 0.8665], ["O", 0.2632, 0.3971, 0.7084], ["O", 0.993, 0.8429, 0.6862], ["O", 0.1747, 0.8477, 0.9612], ["Sn", 0.6787, 0.7207, 0.7781], ["O", 0.8102, 0.192, 0.7358], ["O", 0.6134, 0.2255, 0.7846], ["O", 0.5179, 0.3298, 0.91], ["O", 0.0544, 0.6856, 0.8592], ["O", 0.7219, 0.7139, 0.6955], ["Ta", 0.0743, 0.8557, 0.876], ["Sn", 0.011, 0.5865, 0.7653], ["Sn", 0.493, 0.8295, 0.6565], ["O", 0.3986, 0.2395, 0.8002], ["O", 0.5543, 0.9035, 0.6946], ["O", 0.4806, 0.7323, 0.9011], ["Sn", 0.6789, 0.7526, 0.8779], ["O", 0.4297, 0.9576, 0.8102], ["O", 0.9608, 0.305, 0.6863], ["O", 0.0105, 0.0025, 0.6387], ["O", 0.064, 0.4172, 0.8442], ["O", 0.6649, 0.2352, 0.6924], ["Sn", 0.7907, 0.2238, 0.7755], ["Sn", 0.3144, 0.2195, 0.7153], ["O", 0.1923, 0.1289, 0.7485], ["Sn", 0.9429, 0.1963, 0.8273], ["O", 0.8565, 0.5159, 0.7015], ["Ta", 0.837, 0.3388, 0.7095], ["O", 0.1529, 0.9883, 0.8508], ["O", 0.3799, 0.8488, 0.8624], ["Sn", 0.875, 0.6922, 0.7161], ["Sn", 0.8288, 0.8344, 0.9386], ["O", 0.6505, 0.8058, 0.9601], ["O", 0.995, 0.8792, 0.9119], ["Sn", 0.2128, 0.2105, 0.7866], ["O", 0.8158, 0.7412, 0.8073], ["Sn", 0.0261, 0.5072, 0.8776], ["Ta", 0.3647, 0.8248, 0.9], ["O", 0.3229, 0.1704, 0.962], ["Ta", 0.2364, 0.4982, 0.738], ["O", 0.1731, 0.8447, 0.6395], ["Sn", 0.6213, 0.4074, 0.768], ["Sn", 0.715, 0.0596, 0.8838], ["O", 0.2368, 0.9033, 0.903], ["O", 0.3434, 0.0708, 0.6914], ["O", 0.9624, 0.6041, 0.8061], ["O", 0.7385, 0.2394, 0.9061], ["O", 0.4839, 0.9943, 0.9621], ["O", 0.6516, 0.3227, 0.6377], ["O", 0.1911, 0.3463, 0.643], ["O", 0.4809, 0.4744, 0.9611], ["O", 0.4834, 0.498, 0.6346], ["Sn", 0.4998, 0.6397, 0.9371], ["O", 0.4923, 0.3178, 0.7368], ["O", 0.5417, 0.9936, 0.9089], ["O", 0.2729, 0.3686, 0.8213], ["O", 0.1491, 0.1464, 0.6841], ["O", 0.718, 0.8484, 0.746], ["O", 0.1714, 0.3339, 0.9594], ["O", 0.7554, 0.099, 0.808], ["O", 0.0428, 0.4979, 0.9617], ["O", 0.4102, 0.6593, 0.738], ["O", 0.3337, 0.4583, 0.9167], ["O", 0.3319, 0.6386, 0.957], ["O", 0.7735, 0.9276, 0.9036], ["O", 0.0227, 0.3792, 0.9073], ["Sn", 0.189, 0.4905, 0.8095], ["Ta", 0.9951, 0.1761, 0.6667], ["O", 0.867, 0.7603, 0.8631], ["O", 0.8107, 0.1415, 0.9604], ["O", 0.6114, 0.5892, 0.8506], ["O", 0.9036, 0.1805, 0.634], ["O", 0.821, 0.6853, 0.6372], ["Sn", 0.5098, 0.1905, 0.6636], ["Sn", 0.1706, 0.9889, 0.6636], ["Sn", 0.4784, 0.4313, 0.8262], ["O", 0.8189, 0.4688, 0.8663], ["O", 0.6825, 0.4553, 0.8135], ["O", 0.6355, 0.8853, 0.8543], ["O", 0.4559, 0.6347, 0.6812], ["O", 0.3373, 0.6736, 0.6369], ["O", 0.8559, 0.0094, 0.681], ["Sn", 0.5045, 0.153, 0.8214], ["O", 0.4886, 0.2834, 0.8513], ["O", 0.5061, 0.0078, 0.6402], ["O", 0.817, 0.4135, 0.7558], ["O", 0.5234, 0.5184, 0.7857], ["Ta", 0.1545, 0.4695, 0.9373], ["Ta", 0.37, 0.4519, 0.6652], ["Ta", 0.4848, 0.8358, 0.8264], ["O", 0.0357, 0.1103, 0.8065], ["O", 0.1958, 0.6078, 0.7764], ["O", 0.5788, 0.8027, 0.7979], ["O", 0.7328, 0.6057, 0.7505]]}, "definitions": "The barrier for holes is the channel's valence edge less the insulator's, and that for electrons is the insulator's conduction edge less the channel's. By our own rule, the glass's valence edge passes over one filled level for every 20 anions, which in oxides usually puts it 0.2 to 0.7 eV under the highest, and with nitrogen can put it further. Its conduction edge passes over up to as many empty levels that are spread over fewer than ten atoms.", "run_times": ["r²SCAN and HSE06 on the channel's crystal (4 atoms): 11 s on 16 vCPUs (Intel Xeon).", "melt, quench and vibrations of the glass with PET-MAD, 6 runs (104 atoms): 1,802 to 2,399 s each on 4 vCPUs (AMD EPYC).", "r²SCAN relaxation of the glass in the DFT code, 6 runs (104 atoms): 273 to 554 s each on 16 vCPUs (Intel Xeon).", "levels of the glass in the DFT code, once with HSE06 and twice with dielectric-dependent PBE0, 6 runs (104 atoms): 422 to 854 s each on 16 vCPUs (Intel Xeon).", "melt and quench of the insulator on the channel with PET-MAD, 10 runs (284 atoms): 548 to 3,017 s each on 16 vCPUs (AMD EPYC, Intel Xeon).", "r²SCAN relaxation of the stack in the DFT code, 10 runs (374 atoms): 491 to 1,434 s each on 16 vCPUs (Intel Xeon)."]}